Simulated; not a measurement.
{"formula": "Sr2Fe2F10·H2O", "space_group": "Cmce", "property": "altermagnetism and spin splitting", "method": {"name": "r²SCAN+U (U = 2.5 eV on Fe)", "program": "dft", "known_error": "Its classing of a given order agreed with a second analysis for all 137 antiferromagnets in our tests, and r²SCAN overstated the largest splitting by 40% in the one metal that we set against photoemission (Yang et al., arXiv:2405.12575)."}, "notes": ["These values belong to the calculated collinear order, which may well not be the real one, and another order would have others.", "The remaining notes are on the crystal's structure and ground state.", "In our tests on five chlorides and bromides, the gap in r²SCAN with a U was up to 1.5 eV too narrow. We have tested no fluoride, whose gap may be several eV too narrow.", "r²SCAN+U can choose the wrong magnetic order, or give one to a crystal that really has none."], "caution": "Some of these results are doubtful; see the notes after them.", "values": {"is_altermagnet": true, "largest_spin_moment_within_a_sphere_μB": 4.08, "wave_type": "d", "mean_splitting_in_the_top_1_eV_of_filled_states_eV": 0.005, "mean_splitting_in_the_bottom_1_eV_of_empty_states_eV": 0.0, "largest_splitting_in_those_filled_states_eV": 0.032, "is_clearly_below_other_sorts_of_order": false, "best_other_order_less_best_altermagnet_meV_per_magnetic_atom": -0.1}, "structure": {"cell": {"a": 7.859, "b": 19.789, "c": 10.789}, "sites": [["Sr", "8e", 0.25, 0.2202, 0.25], ["Sr", "8f", 0, 0.1195, 0.5466], ["Fe", "8e", 0.25, 0.0342, 0.25], ["Fe", "8f", 0, 0.1822, 0.9369], ["O", "8f", 0, 0.0824, 0.9545], ["H", "16g", 0.1024, 0.0588, 0.9246], ["F", "8f", 0, 0.029, 0.212], ["F", "8f", 0, 0.18, 0.7536], ["F", "8f", 0, 0.1992, 0.1129], ["F", "8f", 0, 0.2189, 0.3986], ["F", "16g", 0.2001, 0.1055, 0.3649], ["F", "16g", 0.2112, 0.0342, 0.6248], ["F", "16g", 0.2416, 0.1885, 0.9218]], "relaxed_in": "r²SCAN+U (U = 2.5 eV on Fe)", "starting_structure": "a measured one from the Crystallography Open Database"}, "ground_state": {"method": "r²SCAN+U", "program": "dft", "energy_above_hull_meV_per_atom": 0, "magnetic_order": "antiferromagnetic", "kind_of_order_is_decided_in_this_method": false}, "notes_on_the_results": {"notes": ["In the calculated order, spins are opposed in all of the Fe1–Fe1 pairs at 3.93 Å and in half of the Fe1–Fe2 pairs at 4.88 Å. An element's sites are numbered as they come in the structure. The real crystal's pattern can be another.", "It is an altermagnet, of d-wave type. No translation or inversion takes one spin's atoms to the other's, but a twofold screw rotation does. So the two spins' bands are split, with a sign that changes across two surfaces through Γ. Of the orders that were searched, the best that isn't an altermagnet lies within 0.5 meV per Fe of it, which is too close to rank. That compares the best order of each sort on the structure and k-points of the search's rougher runs, and so leaves out what each gains by relaxing. The two oppose about the same shares of the near pairs of spins, so a list of orders by those shares may show them as one. An order that alternates from cell to cell is no altermagnet. For each of the 7 distinct ways to double the cell, the one that is most like this order was also run, with no atom moved from this order's own relaxed structure. The lowest of those, which alternates across the (010) planes, lies within 0.5 meV per Fe of it, which is too close to rank. The energy that is given for the best other order counts the lowest of the doubled cells too.", "The splittings leave out spin–orbit coupling, and are between each band and the same band of the other spin at its k-point. A mean splitting is over a mesh of 251 k-points that is skewed to keep off the planes where symmetry allows no splitting. The largest splitting found in the top 1 eV of the filled states is 0.032 eV, between −0.83 and −0.80 eV from the valence top, at a point near k = (0.18, 0.49, 0.28). Bands are paired in order of energy, which understates a splitting where they cross. Here k is in the reciprocal axes of the conventional cell.", "The remaining notes are on the crystal's structure and ground state.", "The magnetic order is undecided, since the lowest states are too close to rank with confidence."]}, "run_times": {"this_property": ["r²SCAN+U single point with band energies (68 atoms, 48 k-points, bands at 125 k-points, spin-polarised): 9.5 min on 16 vCPUs (Intel Xeon).", "r²SCAN+U single point, 8 runs (spin-polarised): from 92 s (68 atoms, 48 k-points) to 10 min (136 atoms, 24 k-points) on 16 vCPUs (Intel Xeon), summing to 45 min.", "Together these used 14 vCPU-hours."]}}